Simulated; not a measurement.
{"formula": "MgMn2O4", "space_group": "I4_1/amd", "property": "refractive index and optical absorption", "method": {"name": "r²SCAN+U by independent particles, moved to HSE06's gap, without excitons, local fields, phonons or spin–orbit coupling", "program": "dft", "known_error": "We have no test on magnets, and in our tests on 54 other crystals with direct gaps over 1.2 eV, it missed the refractive index measured below the gap by 3% on average."}, "notes": ["In a magnet one shift for all transitions is crude, and those within an ion's own shell, which colour many such crystals, are missing. Its magnetic order, with its orbitals, has less symmetry than the given structure, and so adds to any difference between polarisations. Domains, or warmth, would average that part out.", "The onsets share the error of HSE06's gap. In our tests on 44 magnetic insulators of 3d metals, HSE06 missed the measured gap, mostly an edge of absorption, by 0.7 eV on average, and was usually too wide.", "Coordinates of k are in the reciprocal axes of the conventional cell.", "The remaining notes are on the crystal's structure and ground state.", "In our tests on oxides, the gap in r²SCAN with a U missed measured ones by 0.5 eV on average, and was about as often too wide as too narrow.", "r²SCAN+U can choose the wrong magnetic order, or give one to a crystal that really has none."], "caution": "Some of these results are doubtful; see the notes after them.", "values": {"refractive_index_at_long_wavelengths": 2.01, "electronic_permittivity": 4.05, "refractive_index_at_589_nm": 2.08, "refractive_index_at_589_nm_by_polarisation": {"across c": 2.17, "along c": 1.88}, "birefringence_at_long_wavelengths": 0.287, "birefringence_at_589_nm": 0.309, "abbe_number": 20, "onset_of_direct_absorption_at_1_per_μm_eV": 3.23, "onset_above_band_gap_eV": 0.09, "onset_of_direct_absorption_at_10_per_μm_eV": 5.15, "direct_absorption_at_589_nm_per_μm": 0, "efficiency_of_an_ideal_solar_cell_0.5_μm_thick_by_direct_absorption_percent": 2.5}, "structure": {"origin_choice": 2, "cell": {"a": 5.727, "c": 9.333}, "sites": [["Mg", "4a", 0, 0.75, 0.125], ["Mn", "8d", 0, 0, 0.5], ["O", "16h", 0, 0.0242, 0.2538]], "relaxed_in": "r²SCAN+U (U = 1.7 eV on Mn)", "starting_structure": "a measured one from the Crystallography Open Database"}, "ground_state": {"method": "r²SCAN+U", "program": "dft", "energy_above_hull_meV_per_atom": 0, "magnetic_order": "antiferromagnetic"}, "notes_on_the_results": {"notes": ["Every transition is moved up by 1.47 eV, which makes the least direct gap 3.22 eV, as in HSE06. The band gap in HSE06 is 3.14 eV, and without phonons nothing is absorbed between the two.", "The transition across r²SCAN+U's least direct gap, at a point near k = (0.47, 0.47, 0.52), is weak: its Kane energy 2|p|²/m is 0.14 eV, as a mean over polarisations (0.01 across c and 0.40 along c). The first transition at that point whose mean Kane energy is 1 eV or more lies 2.42 eV higher.", "Some polarisation reaches 1 per μm at 3.22 eV, and at 3.39 eV all of them do, a spread of 0.17 eV. By axis, it is first reached at 3.38 eV across c and 3.22 eV along c.", "Up to 10 eV, the mean ε₂, smoothed, has peaks of 0.93 at 3.8 eV, 5.6 at 5.8 eV, 6.2 at 7.4 eV and 4.9 at 8.6 eV.", "Sunlight (AM1.5G) offers 1.2 mA/cm² above the band gap of 3.14 eV, of which a film 500 nm thick on a mirror, with no reflection at its front, absorbs 1.0. With only the radiative loss of a perfect absorber with that gap, a film's efficiency would be 2.5%.", "The order of its spins splits polarisations that the given structure makes alike, so the spread of the onsets is unsure, and the birefringence may owe something to that order.", "The remaining notes are on the crystal's structure and ground state.", "In its magnetic order, a distortion strains the crystal by up to 0.4%, which is averaged out in the structure that is given."]}, "run_times": {"this_property": ["HSE06 single point with band energies (14 atoms, 4×4×4 k-mesh, bands at 4 k-points, spin-polarised): 74 s on 16 vCPUs (AMD EPYC).", "r²SCAN+U single point with independent-particle optics, 2 runs (14 atoms, 245 k-points, spin-polarised): 20 s (1 k-point for the optics, 40 empty bands) and 5.1 min (57 empty bands) on 16 vCPUs (AMD EPYC).", "Together these used 1.8 vCPU-hours."]}}